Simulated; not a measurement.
{"formula": "TlBa2(OH)7", "space_group": "C2/c", "property": "Seebeck coefficient against doping and temperature", "of": {"carriers": "holes"}, "method": {"name": "Boltzmann equation at a constant relaxation time, on r²SCAN's bands with spin–orbit coupling", "program": "The DFT code and BoltzTraP2 26.3.1", "known_error": "In our only tests with gaps over 1 eV in r²SCAN, on three oxides and TiCoSb, whose gaps reach 2.2 eV, it fell short of all 14 measured coefficients, typically by a third. Our checks add no k-points between the lines that a note describes, so a value can occasionally be off by several times what they show, above all where many bands cross near an edge, as in a supercell."}, "notes": ["Each mass is that of one parabolic band with as many holes and the same conductivity or Seebeck coefficient.", "The values without an axis are for grains of all orientations side by side. In so low a symmetry the axes are the conductivity's principal ones, which are found anew at each doping and temperature.", "While one sign of carrier conducts, the coefficient depends on how the relaxation time changes with energy, and not on its length. The second set of values has scattering in proportion to the density of states, which in doped crystals missed measurements by more, nearly always falling short, and sometimes had the wrong sign.", "The highest power factor is sought among the dopings of 10¹⁷ to 10²¹ per cm³ that give the coefficient the carriers' own sign, and leave the Fermi level within 0.5 eV of the gap.", "Doping only moves the Fermi level in the static crystal's bands, which is crude at 10²¹ per cm³. Phonon drag and polarons are left out, and whether the crystal can be so doped or so heated isn't calculated.", "The remaining notes are on the crystal's structure and ground state.", "The gap in r²SCAN is typically 20 to 30% too narrow, by our tests."], "caution": "Some of these results are doubtful; see the notes after them.", "structure": {"cell": {"a": 11.915, "b": 6.512, "c": 10.591, "beta": 98.65}, "sites": [["Tl", "4c", 0.25, 0.25, 0], ["Ba", "8f", 0.1197, 0.1885, 0.6327], ["O", "4e", 0, 0.5099, 0.25], ["O", "8f", 0.0972, 0.051, 0.8986], ["O", "8f", 0.1678, 0.4539, 0.4575], ["O", "8f", 0.1894, 0.2081, 0.196], ["H", "4e", 0, 0.362, 0.25], ["H", "8f", 0.1073, 0.4834, 0.3855], ["H", "8f", 0.1322, 0.0603, 0.3577], ["H", "8f", 0.1385, 0.3222, 0.2023]], "relaxed_in": "r²SCAN", "starting_structure": "a calculated one from the Materials Project"}, "values": {"net_doping_per_cm3": [1e+18, 1e+19, 1e+20, 1e+21], "seebeck_coefficient_microvolt_per_K": {"300 K": [717, 518, 322, 130], "600 K": [770, 571, 372, 172], "900 K": [796, 597, 399, 198]}, "seebeck_coefficient_with_scattering_by_density_of_states_microvolt_per_K": {"300 K": [654, 455, 260, 84], "600 K": [740, 541, 343, 150], "900 K": [778, 580, 382, 184]}, "seebeck_coefficient_by_axis_microvolt_per_K": {"best conducting": {"300 K": [719, 521, 324, 131], "600 K": [769, 571, 372, 171], "900 K": [793, 595, 396, 195]}, "second": {"300 K": [711, 513, 316, 122], "600 K": [757, 558, 360, 157], "900 K": [781, 583, 384, 182]}, "third": {"300 K": [718, 520, 324, 150], "600 K": [798, 600, 402, 207], "900 K": [833, 634, 436, 238]}}, "conductivity_over_relaxation_time_1e18_per_ohm_m_s": {"300 K": [0.0043, 0.042, 0.42, 3.4], "600 K": [0.0024, 0.024, 0.24, 2.1], "900 K": [0.0016, 0.016, 0.16, 1.4]}, "conductivity_over_relaxation_time_by_axis_1e18_per_ohm_m_s": {"best conducting": {"300 K": [0.0081, 0.081, 0.8, 6.6], "600 K": [0.0046, 0.046, 0.46, 4.0], "900 K": [0.0031, 0.031, 0.31, 2.8]}, "second": {"300 K": [0.0033, 0.033, 0.33, 2.6], "600 K": [0.0017, 0.017, 0.17, 1.5], "900 K": [0.0011, 0.011, 0.11, 0.95]}, "third": {"300 K": [0.0013, 0.013, 0.12, 0.98], "600 K": [0.00083, 0.0083, 0.083, 0.76], "900 K": [0.00066, 0.0066, 0.065, 0.62]}}, "fermi_level_below_the_valence_band_top_eV": {"300 K": [-0.16, -0.1, -0.04, 0.03], "600 K": [-0.38, -0.26, -0.14, -0.01], "900 K": [-0.61, -0.43, -0.25, -0.07]}, "conductivity_mass_in_electron_masses": {"300 K": [6.6, 6.6, 6.8, 8.3], "600 K": [12, 12, 12, 14], "900 K": [17, 17, 18, 20]}, "seebeck_mass_in_electron_masses": {"300 K": [5.6, 5.6, 5.6, 5.0], "600 K": [4.2, 4.2, 4.2, 3.8], "900 K": [3.5, 3.5, 3.4, 3.1]}, "highest_power_factor_over_relaxation_time_1e10_W_per_m_K2_s": {"300 K": 6.6, "600 K": 6.3, "900 K": 5.7}, "doping_at_that_power_factor_per_cm3": {"300 K": 5e+20, "600 K": 7e+20, "900 K": 1e+21}, "seebeck_coefficient_at_that_power_factor_microvolt_per_K": {"300 K": 187, "600 K": 199, "900 K": 202}, "gap_of_these_bands_eV": 3.08}, "ground_state": {"method": "r²SCAN", "program": "dft", "energy_above_hull_meV_per_atom": 0, "magnetic_order": "none"}, "notes_on_the_results": {"notes": ["The holes are so heavy that they may hop rather than move in bands, which the calculation assumes.", "The bands have a gap of 3.08 eV, against a gap of 3.09 eV without spin–orbit coupling.", "Within 0.3 eV of their top, the valence bands have maxima at the zone-boundary point k = (1, 0, 0) (one valley) and at the zone-boundary point k = (1, 0, 0) (one valley, 0.27 eV lower). Here k is in the reciprocal axes of the conventional cell. Valleys with a barrier of under 15 meV between them count as one. Where two bands cross, the interpolation can make the crossing look like a valley.", "The sums count the calculated bands' states within 1.2 eV of the band edges, with BoltzTraP2's limit on the Fermi function's argument (fd._FD_XMAX) set to 60. For the second set, our script finds the mean squared velocity at each energy in bins of 0.005 meV, on up to eight randomly shifted k-meshes.", "BoltzTraP2 interpolated the bands from 318 k-points that symmetry leaves distinct, and misses further points near the edges by about 1 meV. The crystal's lattice planes lie up to 10.5 Å apart, so each k-point near a band edge was put on a line of 12 across the zone, at right angles to those planes. As a check, the sums were repeated with lines of half as many, and with a Fourier series that is smoother from one line to the next, each time with other random shifts. That changes the given tables of Seebeck coefficients and conductivities by 3% or less, with a coefficient's size taken as at least 86 μV/K and at most 500."]}, "run_times": {"this_property": ["r²SCAN+SOC single point with band energies, 3 runs (34 atoms, 24 k-points): from 32 s (bands at 14 k-points) to 77 s (bands at 34 k-points) on 16 vCPUs (Intel Xeon), summing to 3.1 min.", "r²SCAN+SOC single point with band energies (34 atoms, 24 k-points, bands at 229 k-points): 4.7 min on 16 vCPUs (Intel Xeon).", "BoltzTraP2, band interpolation and Boltzmann transport, 3 runs (34 atoms, 20 bands): from 23 s (318 irreducible k-points) to 31 s (201 irreducible k-points) on 4 vCPUs (AMD EPYC), summing to 84 s.", "BoltzTraP2, band interpolation and search for valleys (34 atoms, 20 bands, 95 irreducible k-points): 3 s on 4 vCPUs (AMD EPYC).", "Together these used 2.2 vCPU-hours."]}}